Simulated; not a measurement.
{"formula": "BeTe", "space_group": "F-43m", "property": "the band gap in LAK, TASK, mTASK or HLE17, semilocal stand-ins for a hybrid", "method": {"name": "a meta-GGA made for gaps, starting from the crystal as relaxed in r²SCAN", "program": "VASP 6.6.1", "settings": {"functional": "mTASK"}, "run_in": "mTASK", "in_general": "Each meta-GGA is self-consistent on the ground state's structure and magnetic order, without spin–orbit coupling. In our tests against measured gaps, mean errors for s–p semiconductors and wide-gap insulators were: TASK +0.1 and −0.5 eV, mTASK +0.4 and +0.5, LAK −0.2 and −2.4, HLE17 −0.3 and −1.7, and r²SCAN −0.6 and −2.5. All were low for oxides with empty d shells, and TASK averaged −0.7 in oxides and fluorides. VASP gives the levels, and our own scripts find the band edges. Any check in GPAW calls Libxc through a wrapper of our own for LAK and HLE17, and makes some of its PAW files afresh."}, "values": {"band_gap_in_mTASK_in_eV": 3.39, "excess_of_the_least_direct_gap_over_the_band_gap_in_mTASK_in_eV": 1.67}, "structure": {"cell": {"a": 5.658}, "sites": [["Be", "4a", 0, 0, 0], ["Te", "4c", 0.25, 0.25, 0.25]], "relaxed_in": "r²SCAN", "starting_structure": "a calculated one from the Materials Project"}, "notes_on_the_results": {"notes": ["Band gap in mTASK, by VASP, on the structure that r²SCAN gave: 3.39 eV, indirect, from Γ to X. The least direct gap is 5.06 eV, at Γ.", "Band gap in r²SCAN itself, by our DFT code in the ground state: 2.37 eV, indirect, from Γ to X."]}, "run_times": {"this_calculation": ["VASP, mTASK ground state and band-edge search (2 atoms, 6×6×6 k-mesh): 25 s on 16 vCPUs (AMD EPYC)."]}}